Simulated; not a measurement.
{"formula": "Li7VN4", "space_group": "P4_2/nmc", "property": "effective masses", "method": {"name": "r²SCAN without spin–orbit coupling or phonons, as the bare bands' conductivity masses, averaged over each edge's carriers at 300 K", "program": "The DFT code and BoltzTraP2 26.3.1", "known_error": "In our tests against HSE06 with spin–orbit coupling, r²SCAN's mean masses were 8% off for the electrons of 12 semiconductors and 13% off for the holes of nine, which were mostly too light."}, "notes": ["A carrier's mass is the harmonic mean over directions.", "The distance to the next band is the least at one k-point, among the states within 0.1 eV of the edge.", "The remaining notes are on the crystal's structure and ground state.", "A real form can lie above another if it is made at high pressure or temperature. DFT can also misrank two forms, as r²SCAN puts rutile above anatase, and hcp Co above bcc.", "The gap in r²SCAN is typically 20 to 30% too narrow, by our tests."], "caution": "The crystal's structure or ground state is in some doubt; see the notes after the results.", "structure": {"origin_choice": 2, "cell": {"a": 6.708, "c": 4.841}, "sites": [["Li", "2a", 0.75, 0.25, 0.75], ["Li", "4d", 0.25, 0.25, 0.1696], ["Li", "8f", 0.0136, 0.9864, 0.25], ["V", "2b", 0.75, 0.25, 0.25], ["N", "8g", 0.25, 0.5251, 0.9623]], "relaxed_in": "r²SCAN", "starting_structure": "a measured one from the Crystallography Open Database"}, "values": {"electron_mass_mₑ": 1.9, "electron_masses_by_direction_mₑ": {"in the ab plane": 1.6, "along c": 3.0}, "electron_density_of_states_mass_mₑ": 2.1, "effective_density_of_conduction_states_at_300_K_per_cm3": 7.5e+19, "conduction_bottom_at": "Γ", "distance_to_the_next_conduction_band_eV": 0.52, "hole_mass_mₑ": 1.3, "hole_masses_by_direction_mₑ": {"in the ab plane": 1.0, "along c": 2.7}, "hole_density_of_states_mass_mₑ": 1.4, "effective_density_of_valence_states_at_300_K_per_cm3": 4e+19, "valence_top_at": "Γ", "distance_to_the_next_valence_band_eV": 0.58}, "ground_state": {"method": "r²SCAN", "program": "dft", "energy_above_hull_meV_per_atom": 8, "magnetic_order": "none"}, "notes_on_the_results": {"notes": ["The remaining notes are on the crystal's structure and ground state.", "The crystal lies 8 meV per atom above another structure of this formula, in space group Pa-3."]}, "run_times": {"this_property": ["r²SCAN single point with band energies (24 atoms, 48 k-points, bands at 36 k-points): 12 s on 4 vCPUs (AMD EPYC).", "r²SCAN single point with band energies, 4 runs (24 atoms, 48 k-points): from 7 s (bands at 106 k-points) to 12 s (bands at 320 k-points) on 16 vCPUs (AMD EPYC), summing to 39 s.", "BoltzTraP2, band interpolation and Boltzmann transport (24 atoms, 5 bands, 182 irreducible k-points): 3 s on 4 vCPUs (AMD EPYC).", "Together these used 11 vCPU-minutes."]}}